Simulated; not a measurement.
{"formula": "PdAu2Sn4", "space_group": "R-3m", "property": "Mössbauer parameters", "of": {"nucleus": "197Au"}, "method": {"name": "r²SCAN", "program": "dft", "known_error": "Those of linear gold(I) were 11 to 38% too small, and those of square-planar gold(III) up to 1.9 mm/s off, most of all where the measured one is near zero."}, "notes": ["Spin–orbit coupling is left out, which can move the gradients at and beside Au and Sn. In our tests it moved some heavy elements' by next to nothing, and Bi's in Bi₂Se₃ by over half.", "The line was fitted to shifts from −1.47 to +2.45 mm/s, so one outside that range may be further off."], "caution": "The crystal's structure or ground state is in some doubt; see the notes after the results.", "values": {"sites": {"Au": {"isomer_shift_mm_per_s": null, "quadrupole_splitting_mm_per_s": -0.82, "Vzz_1e21_V_per_m2": -7.73, "asymmetry": 0.02, "Vzz_axis": "along c (along its bonds to Pd and Sn)"}}}, "structure": {"cell": {"a": 4.436, "c": 28.334}, "sites": [["Pd", "3a", 0, 0, 0], ["Au", "6c", 0, 0, 0.0974], ["Sn", "6c", 0, 0, 0.2008], ["Sn", "6c", 0, 0, 0.3743]], "relaxed_in": "r²SCAN", "starting_structure": "a calculated one from the Alexandria database"}, "ground_state": {"method": "r²SCAN", "program": "dft", "energy_above_hull_meV_per_atom": 45, "magnetic_order": "none"}, "notes_on_the_results": {"notes": ["The parameters are for atoms at rest. Velocities are for the γ ray of 77.3 keV. The splitting has the sign of eQVzz, for the ground level's tabulated quadrupole moment Q of +547 mb (Stone, IAEA, INDC(NDS)-0833, 2021).", "At Au the isomer shift comes out as +2.92 mm/s.", "By Löwdin's projections in the DFT code, Au's d orbitals hold 9.59 electrons, and dxy + dx²−y² − (dxz + dyz)/2 − dz² is +0.01, with z along the axis of Vzz. These counts move charge from anions to cations, so they compare only between sites with like neighbours, and to about 0.03 electron. A positive imbalance makes Vzz more positive, but uneven p orbitals, which aren't counted, often outweigh it.", "The isomer shift is against a source in Pt, from the density at the nucleus by a straight line that is fitted to the measured shifts of 12 sites. It misses those by nearly a fifth of their range, so the shift isn't given as a value.", "The remaining notes are on the crystal's structure and ground state.", "The crystal's relaxation began in space group C2/m with 7 atoms in the primitive cell, and ended within 0.03 Å of the higher symmetry of space group R-3m.", "The crystal lies 45 meV per atom above another structure of this formula, one from Alexandria in space group C2/m."]}, "run_times": {"this_property": ["r²SCAN single point with electric field gradients (7 atoms, 2,592 k-points): 62 s on 16 vCPUs (Intel Xeon).", "r²SCAN single point with electric field gradients on a coarser k-mesh as a check (7 atoms, 1,176 k-points): 37 s on 4 vCPUs (AMD EPYC).", "r²SCAN single point (7 atoms, 605 k-points): 12 s on 16 vCPUs (Intel Xeon).", "Together these used 22 vCPU-minutes."]}}